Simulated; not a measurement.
{"formula": "CuV2S4", "space_group": "Fd-3m", "property": "a calculation that gave no result", "of": "the elastic constants, and the bulk, shear and Young's moduli, in a hybrid", "method": {"name": "small strains in a hybrid, starting from the crystal as relaxed in r²SCANh", "program": "dft", "in_general": "The crystal is strained slightly along each independent direction, in the hybrid that relaxed it and its own magnetic order. Each cell's atoms are relaxed on a coarse k-mesh, and r²SCAN's change of stress on a fine one corrects for that, except in a magnetic or correlated insulator, or where a strain nearly closes r²SCAN's gap. The moduli are Hill's means at 0 K. The DFT code relaxes the crystal and each strained cell's atoms, and gives the stresses. Our own scripts combine them and fit the constants."}, "notes": ["Its times may leave out other runs that it had begun."], "structure": {"origin_choice": 2, "cell": {"a": 9.887}, "sites": [["Cu", "8a", 0.125, 0.125, 0.125], ["V", "16d", 0.5, 0.5, 0.5], ["S", "32e", 0.2561, 0.2561, 0.2561]], "relaxed_in": "r²SCANh", "starting_structure": "a calculated one from the Materials Project"}, "notes_on_the_results": {"notes": ["The electrons did not reach self-consistency."]}, "run_times": {"this_calculation": ["r²SCAN relaxation in a fixed cell for the elastic constants, with its SCF unconverged, 2 runs (14 atoms, 8×8×8 k-mesh, spin-polarised): 6.0 to 13 min each on 16 vCPUs.", "r²SCAN relaxation in a fixed cell for the elastic constants, 9 runs (14 atoms, 8×8×8 k-mesh, spin-polarised): from 2.2 min (4 steps) to 36 min (5 steps) on 16 vCPUs, summing to 1.7 h.", "r²SCANh relaxation in a fixed cell for the elastic constants (14 atoms, 3×3×3 k-mesh, spin-polarised, 4 steps): 7.4 min on 16 vCPUs (AMD EPYC).", "r²SCANh relaxation in a fixed cell for the elastic constants, with its SCF unconverged, 3 runs (14 atoms, 3×3×3 k-mesh, spin-polarised): 82 s to 3.7 min each on 16 vCPUs, summing to 7.0 min.", "Together these used 36 vCPU-hours."]}}